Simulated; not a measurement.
{"material": "amorphous Ga₀.₆Ge₀.₄O₁.₂₄N₀.₃₁ on GaN", "family": "amorphous insulators on GaN and silicon carbide", "design": {"channel": "GaN", "host": "Ga", "guest": "Ge", "share": 0.4, "nitrogen": 0.2}, "what": "one cell of amorphous Ga₀.₆Ge₀.₄O₁.₂₄N₀.₃₁", "formula": "Ga29Ge19N15O59", "method": "Quenched from the melt with the learned potential PET-MAD, which also gave the vibrations, and relaxed with its cell in r²SCAN (our DFT code). The gap with vibrations is from one snapshot, so its difference from the gap at rest is noisy. A gap is at Γ. It passes over one filled level for every 20 anions, and up to as many empty ones that are spread over fewer than ten atoms. The optical permittivity is from r²SCAN in VASP.", "check_against_measurements": {"summary": "Barriers for holes were compared with 18 photoemission values from three groups, mostly of simple oxides on GaN. A change of insulator within one group's values was 0.63 eV off, against 1.03 eV for predicting no change, but among the metal oxides alone it was hardly better than predicting no change. Barriers for electrons failed the same check (1.6 eV off, no better than no change), and oxynitrides, the interface's own dipole and the other properties are unchecked.", "properties": {"barrier for holes": {"bar": "missed, with an error in a change of 0.63 eV, where 0.5 was allowed and predicting no change gives 1.03", "least_change_taken_as_resolved": "0.65 eV"}}, "failed": {"barrier for electrons": "an error in a change of 1.63 eV, against a bar of 0.50 and 1.60 for predicting no change"}}, "known_limit": "Against 12 measured cases on GaN and SiC, ten of this method's conduction edges were within about 0.8 eV, as often high as low. MgO's was about 3 eV too low, and that of an oxide of Al and Ti 1.5 eV too high. So a change in the barrier for electrons between insulators was no better than predicting none.", "caveats": ["By our own rule, a cell is partly crystallised if its cations' strongest Bragg peak is over half a perfect crystal's. Glassy ones have 0.15 to 0.4 of it, and some lie between.", "The hybrid's gaps of these glasses can miss those of real films by about 2 eV either way. Silica's is 9.9 eV against a measured 8.9 (Afanas'ev and Stesmans, 2000), and MgO's barriers on GaN are 2.3 eV for holes and 0.1 for electrons, against a measured 1.2 and 2.8 (Supardan and colleagues, 2019)."], "quench_ps": 14.7, "partly_crystallised": false, "density_g_cm3": 4.43, "optical_permittivity_zz": 3.301, "gap_ev": {"r2scan": 2.39, "hse06": 3.419, "dielectric_dependent_pbe0": 4.65, "dielectric_dependent_pbe0_with_vibrations": 4.444}, "cations": {"Ga": {"anions_around": 4.207, "median_bond_angstrom": 1.893}, "Ge": {"anions_around": 4.053, "median_bond_angstrom": 1.789}}, "largest_force_left_ev_angstrom": 0.051, "structure_from_learned_potential": {"lattice_angstrom": [[11.941, 0.0, 0.0], [0.0, 11.941, 0.0], [0.0, 0.0, 11.941]], "sites_fractional": [["O", 0.7723, 0.5685, 0.9477], ["O", 0.013, 0.0147, 0.5996], ["N", 0.441, 0.3841, 0.2275], ["O", 0.2407, 0.9442, 0.5887], ["O", 0.057, 0.5723, 0.5099], ["O", 0.8674, 0.2996, 0.306], ["O", 0.0452, 0.9037, 0.3793], ["Ge", 0.3508, 0.0001, 0.2226], ["N", 0.5245, 0.6707, 0.2266], ["O", 0.2617, 0.2771, 0.1093], ["O", 0.2148, 0.7576, 0.4412], ["N", 0.6996, 0.3411, 0.9398], ["N", 0.5852, 0.318, 0.4157], ["N", 0.3082, 0.6221, 0.8136], ["Ga", 0.067, 0.7494, 0.039], ["O", 0.5148, 0.2772, 0.7787], ["Ga", 0.4171, 0.2471, 0.1265], ["Ga", 0.1306, 0.7034, 0.5618], ["Ge", 0.8808, 0.9907, 0.8175], ["Ge", 0.0562, 0.0323, 0.4597], ["O", 0.0356, 0.2343, 0.7898], ["Ge", 0.5928, 0.361, 0.2693], ["Ge", 0.6525, 0.4836, 0.9446], ["Ga", 0.6986, 0.9521, 0.3105], ["Ge", 0.9352, 0.5651, 0.4193], ["Ge", 0.9074, 0.5172, 0.9788], ["Ga", 0.3792, 0.1836, 0.8383], ["O", 0.4271, 0.7358, 0.461], ["N", 0.6228, 0.4493, 0.6259], ["Ga", 0.1171, 0.4302, 0.5435], ["Ga", 0.1291, 0.5877, 0.2329], ["Ga", 0.8614, 0.1457, 0.2777], ["O", 0.4216, 0.085, 0.7289], ["O", 0.2598, 0.604, 0.5812], ["Ge", 0.522, 0.4212, 0.7387], ["Ge", 0.9662, 0.0278, 0.0644], ["Ga", 0.9811, 0.387, 0.2164], ["N", 0.0603, 0.1332, 0.0161], ["O", 0.3796, 0.9398, 0.3508], ["O", 0.5921, 0.5234, 0.0758], ["Ge", 0.9126, 0.833, 0.4391], ["N", 0.2029, 0.0145, 0.1928], ["Ga", 0.5936, 0.2323, 0.9109], ["N", 0.3472, 0.5175, 0.0414], ["Ge", 0.2757, 0.5202, 0.7046], ["O", 0.1383, 0.7673, 0.7115], ["Ga", 0.0805, 0.3778, 0.8136], ["N", 0.5345, 0.5184, 0.8546], ["O", 0.6255, 0.592, 0.464], ["N", 0.8374, 0.4764, 0.4944], ["Ge", 0.4112, 0.5899, 0.9217], ["Ga", 0.8493, 0.0719, 0.576], ["O", 0.3923, 0.4353, 0.6738], ["Ga", 0.8409, 0.8288, 0.1648], ["Ga", 0.099, 0.898, 0.2238], ["O", 0.1284, 0.4656, 0.1288], ["O", 0.7872, 0.6529, 0.6548], ["O", 0.81, 0.1611, 0.1153], ["O", 0.2049, 0.3771, 0.9071], ["Ge", 0.555, 0.4497, 0.4892], ["O", 0.7138, 0.1034, 0.3299], ["O", 0.4449, 0.234, 0.9738], ["Ga", 0.3237, 0.8712, 0.4712], ["Ga", 0.0271, 0.8802, 0.6897], ["O", 0.2425, 0.1227, 0.853], ["O", 0.8204, 0.9084, 0.5325], ["O", 0.1688, 0.1146, 0.4273], ["O", 0.8485, 0.0084, 0.9649], ["Ga", 0.6573, 0.1842, 0.4578], ["Ga", 0.5521, 0.7123, 0.3816], ["O", 0.224, 0.3625, 0.4315], ["O", 0.0001, 0.7899, 0.5578], ["O", 0.8154, 0.0823, 0.7268], ["O", 0.986, 0.6234, 0.0346], ["O", 0.7106, 0.9324, 0.1514], ["Ge", 0.2422, 0.761, 0.8198], ["O", 0.0349, 0.003, 0.8231], ["O", 0.6229, 0.0885, 0.944], ["Ga", 0.334, 0.4173, 0.3415], ["O", 0.7878, 0.6914, 0.1597], ["Ge", 0.7329, 0.55, 0.5748], ["O", 0.638, 0.0585, 0.542], ["O", 0.6796, 0.4793, 0.2749], ["Ge", 0.0994, 0.1327, 0.869], ["O", 0.8861, 0.406, 0.0896], ["O", 0.8379, 0.8839, 0.314], ["O", 0.7872, 0.2189, 0.5367], ["Ge", 0.2348, 0.4136, 0.0421], ["O", 0.4444, 0.9222, 0.5742], ["Ga", 0.8687, 0.3266, 0.4637], ["O", 0.4229, 0.4954, 0.4449], ["N", 0.9832, 0.8746, 0.1019], ["Ga", 0.4517, 0.5301, 0.1558], ["O", 0.1771, 0.7884, 0.945], ["Ga", 0.7851, 0.8052, 0.6664], ["O", 0.8716, 0.6961, 0.404], ["O", 0.9674, 0.0562, 0.2109], ["N", 0.0034, 0.5177, 0.2966], ["O", 0.6285, 0.2754, 0.1591], ["N", 0.1544, 0.4367, 0.6903], ["O", 0.4272, 0.9163, 0.1258], ["O", 0.4597, 0.7147, 0.982], ["O", 0.339, 0.8678, 0.7934], ["Ga", 0.7635, 0.3038, 0.0779], ["Ga", 0.1221, 0.2532, 0.3889], ["Ga", 0.3178, 0.6331, 0.4387], ["Ga", 0.7155, 0.0522, 0.0513], ["O", 0.6374, 0.8382, 0.654], ["Ga", 0.1532, 0.1585, 0.142], ["O", 0.0795, 0.2614, 0.242], ["N", 0.8912, 0.8496, 0.7696], ["Ge", 0.3498, 0.9676, 0.6862], ["O", 0.6134, 0.8612, 0.407], ["O", 0.134, 0.7376, 0.1873], ["O", 0.421, 0.1296, 0.22], ["Ge", 0.5886, 0.9231, 0.5501], ["Ga", 0.6737, 0.6033, 0.1846], ["O", 0.271, 0.5606, 0.3061], ["O", 0.9621, 0.4591, 0.8612], ["Ga", 0.4662, 0.7757, 0.1188], ["O", 0.0226, 0.3173, 0.4916], ["O", 0.9266, 0.0995, 0.427]]}, "structure_after_r2scan": {"lattice_angstrom": [[12.146, -0.11, 0.131], [-0.11, 11.709, 0.074], [0.131, 0.074, 12.012]], "sites_fractional": [["O", 0.7709, 0.5737, 0.9473], ["O", 0.0181, 0.0169, 0.5994], ["N", 0.4404, 0.3823, 0.2266], ["O", 0.2435, 0.9474, 0.5847], ["O", 0.0564, 0.5709, 0.5144], ["O", 0.8692, 0.3016, 0.3067], ["O", 0.0454, 0.9046, 0.3793], ["Ge", 0.348, 0.0002, 0.2232], ["N", 0.5243, 0.6724, 0.222], ["O", 0.2616, 0.2793, 0.107], ["O", 0.2155, 0.7564, 0.4419], ["N", 0.6966, 0.3425, 0.9414], ["N", 0.5831, 0.3133, 0.4148], ["N", 0.31, 0.6226, 0.8124], ["Ga", 0.067, 0.7474, 0.0437], ["O", 0.5186, 0.2766, 0.7817], ["Ga", 0.4131, 0.249, 0.1228], ["Ga", 0.1302, 0.7035, 0.5637], ["Ge", 0.8859, 0.993, 0.8196], ["Ge", 0.0605, 0.0346, 0.4589], ["O", 0.03, 0.2331, 0.7987], ["Ge", 0.5878, 0.3549, 0.268], ["Ge", 0.6512, 0.487, 0.942], ["Ga", 0.702, 0.9498, 0.3135], ["Ge", 0.9397, 0.5644, 0.4229], ["Ge", 0.9022, 0.5196, 0.977], ["Ga", 0.3843, 0.1824, 0.833], ["O", 0.4257, 0.732, 0.4553], ["N", 0.6172, 0.45, 0.6208], ["Ga", 0.1171, 0.4277, 0.5478], ["Ga", 0.1355, 0.5857, 0.2387], ["Ga", 0.8636, 0.1464, 0.2774], ["O", 0.4246, 0.0844, 0.7232], ["O", 0.2596, 0.6024, 0.5826], ["Ge", 0.5215, 0.4231, 0.7378], ["Ge", 0.971, 0.0261, 0.065], ["Ga", 0.9789, 0.3914, 0.2136], ["N", 0.0713, 0.1278, 0.0156], ["O", 0.3821, 0.9392, 0.3492], ["O", 0.5899, 0.5269, 0.0716], ["Ge", 0.9149, 0.8356, 0.4425], ["N", 0.2029, 0.0147, 0.1962], ["Ga", 0.5934, 0.2288, 0.914], ["N", 0.352, 0.5152, 0.038], ["Ge", 0.2753, 0.5173, 0.7068], ["O", 0.1358, 0.7642, 0.7134], ["Ga", 0.0753, 0.3801, 0.8178], ["N", 0.5365, 0.5218, 0.8518], ["O", 0.6243, 0.5917, 0.4574], ["N", 0.8346, 0.4766, 0.4927], ["Ge", 0.4138, 0.5933, 0.9178], ["Ga", 0.8604, 0.0749, 0.5778], ["O", 0.3896, 0.4295, 0.6835], ["Ga", 0.8444, 0.8266, 0.1719], ["Ga", 0.1003, 0.8955, 0.2248], ["O", 0.1298, 0.472, 0.1284], ["O", 0.7842, 0.6565, 0.6454], ["O", 0.8101, 0.1638, 0.1172], ["O", 0.1963, 0.3833, 0.9099], ["Ge", 0.5535, 0.4474, 0.485], ["O", 0.7195, 0.1026, 0.3343], ["O", 0.4442, 0.2242, 0.9726], ["Ga", 0.326, 0.8695, 0.4708], ["Ga", 0.0255, 0.8777, 0.6915], ["O", 0.2436, 0.1316, 0.8359], ["O", 0.823, 0.9124, 0.5352], ["O", 0.1699, 0.1212, 0.4225], ["O", 0.8558, 0.0097, 0.9674], ["Ga", 0.6588, 0.1823, 0.4595], ["Ga", 0.5492, 0.711, 0.3761], ["O", 0.2199, 0.3654, 0.4314], ["O", 0.0014, 0.7907, 0.5598], ["O", 0.825, 0.0866, 0.728], ["O", 0.9812, 0.6239, 0.035], ["O", 0.7153, 0.9295, 0.1557], ["Ge", 0.2381, 0.7593, 0.8199], ["O", 0.0381, 0.9999, 0.8235], ["O", 0.6315, 0.0846, 0.9459], ["Ga", 0.3351, 0.413, 0.3418], ["O", 0.7894, 0.6873, 0.1652], ["Ge", 0.7291, 0.5512, 0.5681], ["O", 0.6188, 0.0602, 0.5432], ["O", 0.6742, 0.4759, 0.2693], ["Ge", 0.1046, 0.1325, 0.8679], ["O", 0.8827, 0.4086, 0.0903], ["O", 0.8392, 0.8848, 0.3186], ["O", 0.787, 0.2146, 0.5367], ["Ge", 0.2332, 0.418, 0.0414], ["O", 0.4415, 0.9066, 0.5789], ["Ga", 0.8689, 0.3261, 0.4631], ["O", 0.4218, 0.4892, 0.4454], ["N", 0.9856, 0.8722, 0.1068], ["Ga", 0.4515, 0.53, 0.1527], ["O", 0.1755, 0.7838, 0.9464], ["Ga", 0.782, 0.81, 0.6686], ["O", 0.8811, 0.6972, 0.402], ["O", 0.9671, 0.0596, 0.2087], ["N", 0.0098, 0.515, 0.3026], ["O", 0.625, 0.2697, 0.1582], ["N", 0.1531, 0.4346, 0.6933], ["O", 0.4187, 0.9169, 0.1226], ["O", 0.4615, 0.7199, 0.9778], ["O", 0.33, 0.8734, 0.7952], ["Ga", 0.7593, 0.3055, 0.0784], ["Ga", 0.1154, 0.2595, 0.3855], ["Ga", 0.3158, 0.6293, 0.4391], ["Ga", 0.7219, 0.0507, 0.0528], ["O", 0.6368, 0.8401, 0.6582], ["Ga", 0.1535, 0.1596, 0.1441], ["O", 0.0781, 0.2657, 0.239], ["N", 0.888, 0.8499, 0.77], ["Ge", 0.3482, 0.9682, 0.6826], ["O", 0.6138, 0.8586, 0.4099], ["O", 0.1362, 0.7369, 0.1884], ["O", 0.4157, 0.1332, 0.2208], ["Ge", 0.5838, 0.919, 0.5525], ["Ga", 0.6696, 0.604, 0.1811], ["O", 0.2757, 0.5598, 0.3047], ["O", 0.9561, 0.4606, 0.8599], ["Ga", 0.4678, 0.7785, 0.1151], ["O", 0.0194, 0.318, 0.4934], ["O", 0.9336, 0.1023, 0.4272]]}, "run_times": ["r²SCAN and HSE06 on the channel's crystal in our DFT code (4 atoms): 11 s on 16 vCPUs (Intel Xeon).", "melt, quench and vibrations of the glass with PET-MAD, 6 runs (122 atoms): 2,228 to 2,553 s each on 4 vCPUs (AMD EPYC).", "r²SCAN relaxation of the glass in our DFT code, 6 runs (122 atoms): 348 to 610 s each on 16 vCPUs (Intel Xeon).", "levels of the glass in our DFT code, once with HSE06 and twice with dielectric-dependent PBE0, 6 runs (122 atoms): 679 to 1,600 s each on 16 vCPUs (Intel Xeon).", "melt and quench of the insulator on the channel with PET-MAD, 10 runs (304 atoms): 1,216 to 1,947 s each on 16 vCPUs (AMD EPYC).", "r²SCAN relaxation of the stack in our DFT code, 10 runs (394 atoms): 496 to 2,121 s each on 16 vCPUs (Intel Xeon)."]}